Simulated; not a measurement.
{"formula": "SrGe2O5", "space_group": "Cmce", "property": "band gap", "method": {"name": "HSE06, without phonons or spin–orbit coupling, but for the values that name the coupling", "program": "dft", "known_error": "In our tests on crystals other than halides to which it gave 4 to 6 eV, HSE06 missed 14 measured band gaps by 0.4 eV on average, nearly always too narrow, and 28 edges of absorption by as much, either way."}, "values": {"band_gap_eV": 4.12, "gap_type": "direct", "valence_top_at": "Γ", "conduction_bottom_at": "Γ", "least_direct_gap_eV": 4.12, "band_gap_with_spin_orbit_eV": 4.12}, "structure": {"cell": {"a": 5.463, "b": 9.726, "c": 13.768}, "sites": [["Sr", "8f", 0, 0.162, 0.0833], ["Ge", "8f", 0, 0.0052, 0.6365], ["Ge", "8f", 0, 0.1735, 0.8214], ["O", "8e", 0.25, 0.2501, 0.25], ["O", "8f", 0, 0.0046, 0.7623], ["O", "8f", 0, 0.1672, 0.4059], ["O", "16g", 0.2419, 0.0935, 0.9126]], "relaxed_in": "r²SCAN", "starting_structure": "a calculated one from the Open Quantum Materials Database"}, "ground_state": {"method": "r²SCAN", "program": "dft", "energy_above_hull_meV_per_atom": 19, "band_gap_eV": 2.97, "magnetic_order": "none"}, "notes_on_the_results": {"notes": ["Spin–orbit coupling doesn't change the gap in r²SCAN on this structure, and so is taken not to change HSE06's.", "The remaining notes are on the crystal's structure and ground state.", "Another structure of this formula, one built by analogy in space group P-1, lies 9 meV per atom below the crystal."]}, "run_times": {"this_property": ["HSE06 single point with band energies (32 atoms, 30 k-points, bands at 4 k-points): 55 s on 16 vCPUs (AMD EPYC).", "r²SCAN+SOC single point with band energies (32 atoms, 30 k-points, with a search for the band edges over many further k-points): 70 s on 16 vCPUs (AMD EPYC).", "Together these used 33 vCPU-minutes.", "Of these, the runs added for a study of the band edges with spin–orbit coupling (methods run: r²SCAN+SOC) used 19 vCPU-minutes.", "A calculation may also rest on runs that weren't added for it."]}}